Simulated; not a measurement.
{"formula": "C22H24N2O18", "space_group": "P-1", "property": "Bader charges", "method": {"name": "r²SCAN+rVV10, with Bader's analysis of the density", "program": "our DFT code", "known_error": "In our tests on over 100 crystals, our DFT code's and VASP's mean charges of an element differed by 0.01 e in the median, and by about 0.3 e at most, in perchlorates, where our DFT code's match a calculation with all the electrons."}, "notes": ["Sites are numbered by element in the order of the structure's list, and are given only where an element's atoms differ by 0.05 e or more.", "A Bader charge is not an oxidation state: in a salt it's usually smaller, and in an alloy it also counts how the atoms share the space.", "Our own script averages the atoms' charges, and gives any maximum of the density on a bond between two like atoms of a non-metal or metalloid to those atoms.", "The remaining notes are on the crystal's structure and ground state.", "In a crystal of molecules, the gap in r²SCAN+rVV10 was typically 35 to 45% narrower than by G₀W₀ in our tests."], "structure": {"cell": {"a": 7.995, "b": 8.03, "c": 9.617, "alpha": 82.9, "beta": 76.32, "gamma": 74.3}, "sites": [["C", "2i", 0.0292, 0.4802, 0.0711], ["C", "2i", 0.1422, 0.0936, 0.4187], ["C", "2i", 0.2762, 0.4657, 0.451], ["C", "2i", 0.2922, 0.9397, 0.4397], ["C", "2i", 0.3164, 0.9071, 0.5805], ["C", "2i", 0.3989, 0.8395, 0.1781], ["C", "2i", 0.4099, 0.8334, 0.3326], ["C", "2i", 0.4266, 0.3267, 0.4886], ["C", "2i", 0.4493, 0.2946, 0.6291], ["C", "2i", 0.4518, 0.7352, 0.7751], ["C", "2i", 0.4517, 0.7725, 0.6183], ["H", "2i", 0.0031, 0.741, 0.1002], ["H", "2i", 0.0812, 0.5338, 0.8404], ["H", "2i", 0.0714, 0.6453, 0.5274], ["H", "2i", 0.1341, 0.3605, 0.0702], ["H", "2i", 0.137, 0.0128, 0.2391], ["H", "2i", 0.1385, 0.5987, 0.1958], ["H", "2i", 0.1893, 0.0019, 0.9785], ["H", "2i", 0.2089, 0.6356, 0.0199], ["H", "2i", 0.226, 0.9884, 0.6623], ["H", "2i", 0.2789, 0.1337, 0.8854], ["H", "2i", 0.3591, 0.3761, 0.7109], ["H", "2i", 0.4673, 0.2033, 0.0674], ["O", "2i", 0.0742, 0.1139, 0.306], ["O", "2i", 0.0808, 0.2001, 0.5118], ["O", "2i", 0.1763, 0.0849, 0.8963], ["O", "2i", 0.1676, 0.5468, 0.5603], ["O", "2i", 0.2487, 0.8882, 0.1439], ["O", "2i", 0.2606, 0.4988, 0.3262], ["O", "2i", 0.359, 0.6448, 0.8487], ["O", "2i", 0.4542, 0.1835, 0.1769], ["O", "2i", 0.4578, 0.2122, 0.9107], ["N", "2i", 0.0994, 0.623, 0.0988]], "relaxed_in": "r²SCAN+rVV10", "starting_structure": "a measured one from the Crystallography Open Database"}, "values": {"mean_charges_e": {"C": 0.65, "H": 0.43, "O": -1.25, "N": -1.18}, "charges_of_unlike_sites_e": {"C1": 0.31, "C2": 1.69, "C3": 1.7, "C4": -0.02, "C5": 0.02, "C6": 1.74, "C7": -0.01, "C8": 0.01, "C9": -0.01, "C10": 1.75, "C11": -0.02, "H1": 0.53, "H2": 0.09, "H3": 0.66, "H4": 0.07, "H5": 0.66, "H6": 0.52, "H7": 0.62, "H8": 0.51, "H9": 0.15, "H10": 0.62, "H11": 0.12, "H12": 0.66}, "mean_basin_volumes_Å3": {"C": 7.5, "H": 3.1, "O": 16.8, "N": 13.3}}, "ground_state": {"method": "r²SCAN+rVV10", "program": "our DFT code", "energy_above_hull_meV_per_atom": 124, "magnetic_order": "none"}, "run_times": {"this_property": ["Our DFT code, r²SCAN+rVV10 single point with Bader charges (66 atoms, 75 k-points): 74 s on 16 vCPUs (Intel Xeon)."]}}